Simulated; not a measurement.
{"formula": "Ni5Pt4Au", "space_group": "P4/mmm", "property": "optical response and colour of a metal", "method": {"name": "r²SCAN", "program": "dft", "known_error": "In our tests on 21 metals, its reflectance near 633 nm missed the measured one by 4 percentage points in the median, but by 19 to 28 in copper, TiN and AuAl₂, and in an earlier test by 38 in VN."}, "notes": ["The spectrum is that of independent particles, without local fields or spin–orbit coupling. The free electrons' damping isn't calculated, but taken as 0.1 eV. The transitions between bands are smeared by 0.1 eV, and their lifetimes, which would smooth peaks and dips, are left out.", "A reflectance is a flat surface's at normal incidence, and the colour is that of its mirror reflection in daylight. They and ε are means over polarisations. The film is free-standing and has that mean ε, and the sunlight is AM1.5G. The sphere is far smaller than the wavelength, and a value for a range is a mean over photon energy.", "These are the figures of the magnetic order that is given, and can change much with that order. The plasma energy and colour can be far off if the moments are false.", "The lowest plasmon is taken as the first energy at which ε₁ rises through zero with an ε₂ under 2, or under 5 if that zero is sharp.", "The remaining notes are on the crystal's structure and ground state.", "r²SCAN can give a metal moments that are too large, or that the real one lacks, and can choose the wrong order."], "caution": "The crystal's structure or ground state is in some doubt; see the notes after the results.", "structure": {"cell": {"a": 2.724, "c": 17.915}, "sites": [["Ni", "1a", 0, 0, 0], ["Ni", "2g", 0, 0, 0.1982], ["Ni", "2g", 0, 0, 0.3945], ["Pt", "2h", 0.5, 0.5, 0.099], ["Pt", "2h", 0.5, 0.5, 0.297], ["Au", "1d", 0.5, 0.5, 0.5]], "relaxed_in": "r²SCAN", "starting_structure": "a calculated one from the Alexandria database"}, "values": {"unscreened_plasma_energy_of_free_electrons_eV": 6.16, "least_unscreened_plasma_energy_over_polarisations_eV": 5.35, "polarisation_of_plasmon_and_onset": "across c", "lowest_plasmon_eV": null, "interband_onset_eV": null, "reflectance_percent": {"450 nm": 62, "550 nm": 67, "633 nm": 71, "650 nm": 72}, "permittivity_at_633_nm": {"ε1": -15, "ε2": 20}, "interband_ε2": {"0.5 eV": 92, "0.75 eV": 52, "1 eV": 40, "1.25 eV": 34, "1.5 eV": 31, "2 eV": 19, "3 eV": 12, "5 eV": 5.4}, "plasmonic_quality_−ε1/ε2_at_633_nm": 0.76, "colour_CIELAB": {"L*": 86, "a*": 1, "b*": 4, "C*": 4}, "sunlight_absorbed_by_an_opaque_piece_percent": 27, "daylight_through_a_10_nm_film_percent": 21, "width_of_hyperbolic_range_eV": 0.0, "absorption_of_a_small_sphere_in_water_um2_per_um3": {"400 to 700 nm": 15, "700 to 1350 nm": 3.1}, "mean_interband_ε2_from_800_to_2500_nm": 46}, "ground_state": {"method": "r²SCAN", "program": "dft", "energy_above_hull_meV_per_atom": 32, "magnetic_order": "ferromagnetic", "kind_of_order_is_decided_in_this_method": false}, "notes_on_the_results": {"notes": ["The free electrons' plasma energy is 6.16 eV (6.5 across c and 5.3 along c). The plasmon is given for light polarised across c, where the crystal conducts best. That polarisation's ε₁ first rises through zero at 7.98 eV, but with an ε₂ of 3.4 that is too damped to count as a plasmon. With such a loss a zero counts only if its width is under a fifth of its energy, and this one's width is 7.54 eV. That polarisation has no plasmon up to 24 eV.", "For light polarised across c, the ε₂ of the transitions between bands is already over 1 at 0.3 eV, the lowest energy that is looked at, so no onset is given.", "At 633 nm, depending on the polarisation, it reflects 72% across c and 68% along c, a contrast of 4 points.", "The absorption of a small sphere of it in water has no strong, clear peak between 0.5 and 5 eV, but rises to 93 μm² per μm³ by 5 eV. The sphere's plasmon needs ε₁ near −3.5 and a small ε₂.", "From 6.43 eV to 7.98 eV, ε₁ is negative for one polarisation and positive for another. But to count as hyperbolic it has to be larger in size than ε₂ in both, and no such range is 0.05 eV wide. Within that stretch it comes nearest at 7.12 eV, where ε is −0.71 + 4.2i across c and 0.78 + 4.2i along c.", "The remaining notes are on the crystal's structure and ground state.", "The magnetic order is undecided, since the lowest states are too close to rank with confidence."]}, "run_times": {"this_property": ["r²SCAN single point with independent-particle optics (10 atoms, 676 k-points, 338-point k-mesh for the optics, 186 bands, k·p interpolation between the k-points, spin-polarised): 5.0 min on 4 vCPUs (AMD EPYC)."]}}